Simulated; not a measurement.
{"formula": "YPSe3S", "space_group": "P-1", "property": "infrared spectrum", "method": {"name": "r²SCAN+rVV10, from the harmonic vibrations at Γ and the Born charges, with the response to a field in r²SCAN", "program": "dft", "known_error": "In our tests of r²SCAN on 200 measured infrared and Raman lines of 41 crystals, half of the frequencies were within 1.6% and nine in ten within 7%, soft ones worst, but no intensity was compared with a measurement."}, "notes": ["By symmetry, the optical modes are 18Ag, seen in Raman spectra alone; and 15Au, seen in infrared spectra alone.", "Only a few kinds of bond are examined in naming a mode's motion, so it may also stretch others.", "The lines are at their harmonic, transverse frequencies. Stability away from Γ wasn't calculated. Intensities are areas, averaged over directions and for a mole of the formula as it's written. A relative one has the largest as 100, and is null where symmetry forbids the line. Only the main shares of the kinetic energy are given.", "The remaining notes are on the crystal's structure and ground state.", "The gap in r²SCAN+rVV10 is typically 20 to 30% too narrow, by our tests."], "caution": "The crystal's structure or ground state is in some doubt; see the notes after the results.", "values": {"infrared_active_lines": 15, "strongest_line_cm-1": 577, "its_intensity_km_per_mol": 402, "total_intensity_km_per_mol": 1422, "highest_polar_longitudinal_frequency_cm-1": 596, "lines": [{"frequency_cm-1": 69, "symmetry": "Au", "relative_intensity": 5, "raman_active": false, "kinetic_energy": "Se 67%, S 18%", "motion": "turns PSe₃S groups"}, {"frequency_cm-1": 71, "symmetry": "Ag", "relative_intensity": null, "raman_active": true, "kinetic_energy": "Se 64%, Y 24%"}, {"frequency_cm-1": 75, "symmetry": "Ag", "relative_intensity": null, "raman_active": true, "kinetic_energy": "Se 56%, Y 21%"}, {"frequency_cm-1": 80, "symmetry": "Ag", "relative_intensity": null, "raman_active": true, "kinetic_energy": "Se 42%, Y 41%"}, {"frequency_cm-1": 85, "symmetry": "Au", "relative_intensity": 1, "raman_active": false, "kinetic_energy": "Se 76%, S 19%", "motion": "turns PSe₃S groups"}, {"frequency_cm-1": 93, "symmetry": "Ag", "relative_intensity": null, "raman_active": true, "kinetic_energy": "Se 70%, Y 16%", "motion": "shifts PSe₃S groups"}, {"frequency_cm-1": 95, "symmetry": "Ag", "relative_intensity": null, "raman_active": true, "kinetic_energy": "Se 70%, Y 20%"}, {"frequency_cm-1": 112, "symmetry": "Ag", "relative_intensity": null, "raman_active": true, "kinetic_energy": "Se 83%", "motion": "turns PSe₃S groups"}, {"frequency_cm-1": 117, "symmetry": "Ag", "relative_intensity": null, "raman_active": true, "kinetic_energy": "Se 48%, S 29%, Y 22%"}, {"frequency_cm-1": 120, "symmetry": "Au", "relative_intensity": 1, "raman_active": false, "kinetic_energy": "Se 84%", "motion": "bends PSe₃S groups"}, {"frequency_cm-1": 125, "symmetry": "Au", "relative_intensity": 2, "raman_active": false, "kinetic_energy": "Se 81%", "motion": "turns PSe₃S groups"}, {"frequency_cm-1": 130, "symmetry": "Au", "relative_intensity": 10, "raman_active": false, "kinetic_energy": "Se 46%, Y 36%"}, {"frequency_cm-1": 135, "symmetry": "Ag", "relative_intensity": null, "raman_active": true, "kinetic_energy": "Se 89%", "motion": "turns PSe₃S groups"}, {"frequency_cm-1": 147, "symmetry": "Au", "relative_intensity": 22, "raman_active": false, "kinetic_energy": "Y 51%, Se 41%", "motion": "stretches Y–Se"}, {"frequency_cm-1": 148, "symmetry": "Ag", "relative_intensity": null, "raman_active": true, "kinetic_energy": "Se 54%, Y 34%", "motion": "stretches Y–Se"}, {"frequency_cm-1": 162, "symmetry": "Au", "relative_intensity": 29, "raman_active": false, "kinetic_energy": "Y 41%, Se 35%, S 18%", "motion": "stretches Y–Se"}, {"frequency_cm-1": 164, "symmetry": "Au", "relative_intensity": 17, "raman_active": false, "kinetic_energy": "Se 52%, Y 24%, S 22%", "motion": "bends PSe₃S groups"}, {"frequency_cm-1": 165, "symmetry": "Ag", "relative_intensity": null, "raman_active": true, "kinetic_energy": "Y 49%, Se 41%", "motion": "stretches Y–Se"}, {"frequency_cm-1": 171, "symmetry": "Ag", "relative_intensity": null, "raman_active": true, "kinetic_energy": "Se 46%, S 44%", "motion": "bends PSe₃S groups"}, {"frequency_cm-1": 177, "symmetry": "Ag", "relative_intensity": null, "raman_active": true, "kinetic_energy": "Se 75%", "motion": "bends PSe₃S groups"}, {"frequency_cm-1": 184, "symmetry": "Au", "relative_intensity": 4, "raman_active": false, "kinetic_energy": "Se 71%, Y 16%", "motion": "bends PSe₃S groups"}, {"frequency_cm-1": 196, "symmetry": "Au", "relative_intensity": 25, "raman_active": false, "kinetic_energy": "Se 71%, Y 16%", "motion": "bends PSe₃S groups"}, {"frequency_cm-1": 197, "symmetry": "Ag", "relative_intensity": null, "raman_active": true, "kinetic_energy": "Se 72%, Y 21%", "motion": "bends PSe₃S groups"}, {"frequency_cm-1": 257, "symmetry": "Ag", "relative_intensity": null, "raman_active": true, "kinetic_energy": "S 70%, Se 16%", "motion": "bends PSe₃S groups"}, {"frequency_cm-1": 264, "symmetry": "Au", "relative_intensity": 26, "raman_active": false, "kinetic_energy": "S 67%, Y 16%", "motion": "bends PSe₃S groups"}, {"frequency_cm-1": 278, "symmetry": "Ag", "relative_intensity": null, "raman_active": true, "kinetic_energy": "S 42%, Se 42%", "motion": "stretches P–Se symmetrically"}, {"frequency_cm-1": 280, "symmetry": "Au", "relative_intensity": 2, "raman_active": false, "kinetic_energy": "Se 45%, S 37%, P 15%", "motion": "stretches P–Se symmetrically"}, {"frequency_cm-1": 414, "symmetry": "Au", "relative_intensity": 63, "raman_active": false, "kinetic_energy": "P 82%, Se 17%", "motion": "stretches P–Se antisymmetrically"}, {"frequency_cm-1": 420, "symmetry": "Ag", "relative_intensity": null, "raman_active": true, "kinetic_energy": "P 81%, Se 17%", "motion": "stretches P–Se antisymmetrically"}, {"frequency_cm-1": 439, "symmetry": "Ag", "relative_intensity": null, "raman_active": true, "kinetic_energy": "P 82%, Se 15%", "motion": "stretches P–Se antisymmetrically"}, {"frequency_cm-1": 441, "symmetry": "Au", "relative_intensity": 46, "raman_active": false, "kinetic_energy": "P 81%, Se 16%", "motion": "stretches P–Se antisymmetrically"}, {"frequency_cm-1": 577, "symmetry": "Au", "relative_intensity": 100, "raman_active": false, "kinetic_energy": "P 59%, S 40%", "motion": "stretches P–S"}, {"frequency_cm-1": 581, "symmetry": "Ag", "relative_intensity": null, "raman_active": true, "kinetic_energy": "P 59%, S 40%", "motion": "stretches P–S"}]}, "structure": {"cell": {"a": 6.612, "b": 6.849, "c": 7.009, "alpha": 83.98, "beta": 87.41, "gamma": 83.88}, "sites": [["Y", "2i", 0.2085, 0.2059, 0.0681], ["P", "2i", 0.3083, 0.7673, 0.7967], ["Se", "2i", 0.0928, 0.0353, 0.7312], ["Se", "2i", 0.1133, 0.532, 0.7531], ["Se", "2i", 0.3833, 0.7647, 0.104], ["S", "2i", 0.438, 0.2462, 0.3716]], "relaxed_in": "r²SCAN+rVV10", "starting_structure": "a calculated one from the Open Quantum Materials Database"}, "ground_state": {"method": "r²SCAN+rVV10", "program": "dft", "energy_above_hull_meV_per_atom": 11, "magnetic_order": "none"}, "notes_on_the_results": {"notes": ["The Born charges, as means over directions and each element's atoms, are 3.22 for Y, 2.29 for P, −1.35 for Se and −1.46 for S. A line's dipole needn't follow from the mean Born charges, since their principal values run from 2.03 to 4.34 for Y, from 1.26 to 3.26 for P, from −2.17 to −0.55 for Se and from −2.54 to −0.60 for S.", "The remaining notes are on the crystal's structure and ground state.", "Another structure of this formula, one from OQMD in space group P-1 too but with its atoms arranged differently, lies 10 meV per atom below the crystal."]}, "run_times": {"this_property": ["r²SCAN+rVV10 finite-difference Γ-point phonons with their ground state (12 atoms, 48 k-points): 2.7 min on 16 vCPUs (Intel Xeon).", "r²SCAN DFPT permittivity and Born charges with their ground state (12 atoms, 48 k-points, further k-points of its own for the field's response): 55 s on 16 vCPUs (Intel Xeon).", "Together these used 58 vCPU-minutes."]}}